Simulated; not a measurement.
{"reaction": "W(iPr)F5 → WF5 + iPr", "what": "Loss of iPr from pentafluoro(isopropyl)tungsten as a radical, in the gas", "ligands": {"iPr": "isopropyl"}, "about": "Each species is calculated as one uncharged molecule in vacuum, in its lowest form found, whatever its form in a real solid, liquid or vapour. Molecules are chosen to fill series, and some have never been made.", "series": ["Loss of X from WF5X as a radical, in the gas"], "method": {"program": "The DFT code, in Gaussian basis sets, with all electrons and scalar relativity (X2C).", "structures": "Shapes, conformers and spins were searched with the learned potential OrbMol-v2. The lowest few of each spin were then relaxed in PBE0-D3(BJ), which also gave the harmonic vibrations. That used x2c-TZVPPall on C and H, and the energies' basis on other atoms.", "energies": "Single points on those structures, each with a search for lower electronic states, in x2c-TZVPPall (quadruple zeta from K on) with added diffuse functions, and with no counterpoise correction. Open shells are unrestricted, and so is a singlet where that lowers it. Each species has the spin that is lowest in ωB97M-V, which is the main method. ωB97M(2) is a double hybrid. Its second-order term can fail badly for a partly filled d shell, above all in the first row.", "CCSD(T)": "On restricted Hartree–Fock orbitals, in x2c-TZVPPall, plus MP2's change on going to x2c-QZVPPall with added diffuse functions. Hf to Hg instead have cc-pwCVTZ-PP and cc-pwCVQZ-PP, with core potentials. The valence is correlated, with any shells just under it, and the rest is frozen. It isn't extrapolated to a complete basis.", "thermal_terms": "An ideal gas at 1 bar, of rigid rotors with PBE0-D3(BJ)'s unscaled harmonic vibrations. The entropy of modes under about 100 cm⁻¹ is damped by Grimme's formula. Only one conformer counts, so entropies and free energies of floppy molecules are rough. All the methods share these terms, and the spin–orbit shift.", "charges_and_bond_orders": "Intrinsic charges and spin populations come from the DFT code's own form of intrinsic atomic orbitals, and bond orders are Wiberg–Mayer indices in similar orbitals.", "spin_orbit_coupling": "Its shift is that of self-consistent two-component PBE0, in a triple-zeta basis with spin–orbit core potentials on heavy atoms. A light degenerate radical has its first-order lowering instead, and a free F, Cl or Br atom has its hydride's shift plus that lowering (an atom's from the DFT code's built-in PBE atom)."}, "check_against_measurements": "On 30 measured transition metals' bond enthalpies (nearly all to F, Cl or methyl, and none of them to Zr or Hf), ωB97M-V is off by a mean of 18 kJ/mol (4.8%), and passes the marks that were set beforehand. Its changes between like molecules are 23% off, and 47 of the 49 clear ones have the right sign. The other methods' mean errors are PBE0-D3(BJ) 3.7%, r²SCAN-D4 6.2%, ωB97M(2) 5.3%, CCSD(T) 3.8% on 25. CCSD(T)'s leaves out 1 case with a free Cu atom or opposed spins, withheld by a rule made after this check showed that such values can be far off.", "check_of_the_search": "Of 139 random reactions that were searched again, with 2.5 times the effort and other random starts, 0 of 263 species and 2 of 32 saddles came out over 4 kJ/mol lower. The largest fall in a barrier was 41 kJ/mol (13%). The reaction enthalpies moved by a mean of 0.1 kJ/mol (0.04%). That leaves out 1 whose repeat hadn't ended.", "products_less_reactants": {"enthalpy_at_298_K_kJ_per_mol": {"ωB97M-V": 174.7, "PBE0-D3(BJ)": 177.6, "r²SCAN-D4": 193.4, "ωB97M(2)": 193.2, "CCSD(T)": 189.5}, "agreement": "The 5 values agree on its sign. They span 19 kJ/mol, or 11% of ωB97M-V's.", "its_parts_kJ_per_mol": {"ωB97M-V electronic energy": 194.1, "spin–orbit shift": -6.0, "PBE0-D3(BJ) zero-point energy": -18.7, "heating to 298 K": 5.3}, "PBE0-D3(BJ)_entropy_at_298_K_J_per_mol_K": 211, "ωB97M-V_Gibbs_energy_at_1_bar_kJ_per_mol": {"298 K": 112, "500 K": 70, "700 K": 28}, "D3(BJ)_dispersion's_part_of_PBE0's_value_kJ_per_mol": 16.5}, "the_broken_bond_in_PBE0-D3(BJ)": {"ligand": "iPr", "distances_Å": {"W–C": 2.126}, "bond_order": 0.85, "relaxed_force_constant_N_per_m": 196, "ligand's_intrinsic_charge_e": -0.09, "ligand's_Bader_charge_e": -0.11, "electronic_energy_to_part_the_unrelaxed_fragments_kJ_per_mol": 284, "their_relaxation_afterwards_kJ_per_mol": {"the rest": -61, "the ligand": -26}}, "ceilings_on_the_rate": {"method": "A rough ceiling, as no path was searched: the equilibrium constant, times the rate at which the two products would rejoin if every collision of hard spheres 5 Å across did so, and at most kT/h. A barrier to rejoining, a change of spin or the need to line up makes the real rate lower, perhaps by powers of ten. It's the forward rate alone, in the high-pressure limit, so a small molecule at a reactor's pressure can be far slower, and a surface far faster. The rates aren't checked against measurements, and an error of 10 kJ/mol changes one 8-fold at 300 °C. The methods share their entropies, whose error can be tenfold too, and isn't in the spread.", "200 °C": {"log10_of_the_rate_per_s": {"ωB97M-V": 1.5, "PBE0-D3(BJ)": 1.2, "r²SCAN-D4": -0.6, "ωB97M(2)": -0.5, "CCSD(T)": -0.1}, "spread_across_methods_in_powers_of_ten": 2.1, "in_ωB97M-V": {"set_by": "the products' parting", "ΔH_kJ_per_mol": 174, "log10_of_the_prefactor_of_exp(−ΔH/RT)_per_s": 20.7}}, "300 °C": {"log10_of_the_rate_per_s": {"ωB97M-V": 4.8, "PBE0-D3(BJ)": 4.5, "r²SCAN-D4": 3.1, "ωB97M(2)": 3.1, "CCSD(T)": 3.5}, "spread_across_methods_in_powers_of_ten": 1.7, "in_ωB97M-V": {"set_by": "the products' parting", "ΔH_kJ_per_mol": 173, "log10_of_the_prefactor_of_exp(−ΔH/RT)_per_s": 20.6}}, "400 °C": {"log10_of_the_rate_per_s": {"ωB97M-V": 7.1, "PBE0-D3(BJ)": 6.9, "r²SCAN-D4": 5.6, "ωB97M(2)": 5.7, "CCSD(T)": 5.9}, "spread_across_methods_in_powers_of_ten": 1.5, "in_ωB97M-V": {"set_by": "the products' parting", "ΔH_kJ_per_mol": 172, "log10_of_the_prefactor_of_exp(−ΔH/RT)_per_s": 20.4}}}, "species": [{"species": "W(iPr)F5", "name": "pentafluoro(isopropyl)tungsten", "formula": "C3H7F5W", "spin": "singlet", "starts_relaxed": {"by the learned potential": 24, "by DFT, until clearly higher": 2}, "in_PBE0-D3(BJ)": {"bonds_to_the_centre": [{"ligand": "iPr", "count": 1, "distances_Å": {"W–C": 2.126}, "bond_order": 0.85, "relaxed_force_constant_N_per_m": 196, "ligand's_intrinsic_charge_e": -0.09}, {"ligand": "F", "count": 4, "distances_Å": {"W–F": 1.856}, "bond_order": 0.77, "relaxed_force_constant_N_per_m": 405, "ligand's_intrinsic_charge_e": -0.45}, {"ligand": "F", "count": 1, "distances_Å": {"W–F": 1.846}, "bond_order": 0.78, "relaxed_force_constant_N_per_m": 445, "ligand's_intrinsic_charge_e": -0.44}], "angles_degrees": {"C–W–F": [78, 81, 87, 114, 142], "F–W–F": [80, 82, 83, 84, 95, 118, 123, 151, 156]}, "centre's_charge_e": {"intrinsic": 2.3, "Bader": 3.2}, "dipole_moment_D": 3.04, "highest_filled_level_eV": -8.58, "orbital_gap_eV": 4.87, "zero_point_energy_kJ_per_mol": 277.6, "entropy_at_298_K_J_per_mol_K": 449, "strongest_harmonic_infrared_bands_[cm⁻¹,km/mol]": [[617, 29], [640, 67], [684, 224], [697, 186], [728, 71]], "atoms_Å": "W 0.000 0.000 0.000; C 1.135 -2.644 1.181; C 1.357 -1.634 0.082; C 1.320 -2.234 -1.322; H 0.187 -3.167 1.055; H 1.934 -3.391 1.161; H 1.149 -2.175 2.166; H 2.305 -1.112 0.238; H 1.461 -1.493 -2.112; H 2.142 -2.951 -1.412; H 0.387 -2.767 -1.504; F 0.858 0.435 1.588; F -1.150 -1.453 -0.005; F -0.716 0.315 -1.677; F -1.394 0.783 0.930; F 1.372 0.979 -0.753"}}, {"species": "WF5", "name": "tungsten pentafluoride", "formula": "F5W", "spin": "doublet", "⟨S²⟩_in_ωB97M-V": 0.752, "starts_relaxed": {"by the learned potential": 16, "by DFT, until clearly higher": 5}, "in_PBE0-D3(BJ)": {"bonds_to_the_centre": [{"ligand": "F", "count": 2, "distances_Å": {"W–F": 1.826}, "bond_order": 0.88, "relaxed_force_constant_N_per_m": 272, "ligand's_intrinsic_charge_e": -0.42}, {"ligand": "F", "count": 2, "distances_Å": {"W–F": 1.882}, "bond_order": 0.73, "relaxed_force_constant_N_per_m": 450, "ligand's_intrinsic_charge_e": -0.5}, {"ligand": "F", "count": 1, "distances_Å": {"W–F": 1.805}, "bond_order": 0.89, "relaxed_force_constant_N_per_m": 545, "ligand's_intrinsic_charge_e": -0.4}], "angles_degrees": {"F–W–F": [90, 109, 125, 126, 179]}, "centre's_charge_e": {"intrinsic": 2.25, "Bader": 3.08}, "centre's_intrinsic_spin_population": 0.84, "dipole_moment_D": 0.73, "highest_filled_level_eV": -6.92, "orbital_gap_eV": 3.11, "zero_point_energy_kJ_per_mol": 27.9, "entropy_at_298_K_J_per_mol_K": 373, "strongest_harmonic_infrared_bands_[cm⁻¹,km/mol]": [[194, 22], [647, 177], [663, 285], [748, 157], [760, 21]], "atoms_Å": "W 0.000 0.000 0.000; F -0.777 -0.632 -1.526; F -0.736 -1.440 0.963; F 1.660 -0.736 0.181; F 0.746 1.425 -0.978; F -0.762 1.170 1.144"}}, {"species": "iPr", "name": "isopropyl radical", "formula": "C3H7", "smiles": "C[CH]C", "spin": "doublet", "⟨S²⟩_in_ωB97M-V": 0.754}], "run_times": ["search over shapes, conformers and spins, with the learned potential OrbMol-v2, 3 runs (6 to 16 atoms): 12 to 80 s each on 4 vCPUs (AMD EPYC, Intel Xeon).", "PBE0-D3(BJ) relaxations and vibrations, in the DFT code (16 atoms): 489 s on 8 vCPUs (AMD EPYC).", "single points in four functionals, with PBE0's charges and bond orders, in the DFT code (16 atoms): 144 s on 8 vCPUs (AMD EPYC).", "PBE0-D3(BJ) relaxations and vibrations, in the DFT code, 2 runs (6 to 10 atoms): 15 to 1,628 s each on 4 vCPUs (AMD EPYC).", "single points in four functionals, with PBE0's charges and bond orders, in the DFT code, 2 runs (6 to 10 atoms): 28 to 118 s each on 4 vCPUs (AMD EPYC).", "PBE0 single points without and with spin–orbit coupling, in the DFT code (16 atoms): 20 s on 8 vCPUs (AMD EPYC).", "CCSD(T) in a triple-zeta basis, and MP2 in a quadruple-zeta one, in the DFT code (16 atoms): 528 s on 32 vCPUs (AMD EPYC).", "PBE0 single points without and with spin–orbit coupling, in the DFT code, 2 runs (6 to 10 atoms): 13 to 35 s each on 4 vCPUs (AMD EPYC).", "CCSD(T) in a triple-zeta basis, and MP2 in a quadruple-zeta one, in the DFT code (6 atoms): 285 s on 16 vCPUs (AMD EPYC).", "CCSD(T) in a triple-zeta basis, and MP2 in a quadruple-zeta one, in the DFT code (10 atoms): 24 s on 8 vCPUs (AMD EPYC).", "PBE0-D3(BJ) single points of the two unrelaxed fragments, in the DFT code (6 atoms): 17 s on 4 vCPUs (AMD EPYC)."]}